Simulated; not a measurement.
{"series": "Pt adatoms at steps of Pd", "what_changes": "the step", "about": "These values are gathered from the members' own records, and the series may have further members that aren't given here. A pair of members is compared in the methods that have both. The methods disagree on it if two put it in opposite orders, each by more than any stated margin, and it's otherwise too close to tell if one is within that margin. Signs are counted likewise. A percentage is null where the mean size is within the margin. Agreement between methods doesn't show that they're right.", "quantities": [{"quantity": "barrier for hopping along the step's foot, in eV", "methods_and_checks": ["Plane-wave PAW in the DFT code. Sites and paths were searched on a learned potential that was corrected to each member's first method, and were converged in every semilocal one, while any hybrid's values are single points. The steps lie only four to six rows apart, and wider terraces weren't tried. That, the slab's thinness and its k-mesh can each move a small value by a large part of itself. A barrier for hopping is the highest saddle on the lowest route that was found from the adatom's lowest site to a copy of it, less that site's energy. Against 5 measured barriers along steps, r²SCAN+rVV10's median error is 35% (0.27 eV), and against 10 measured Ehrlich–Schwoebel barriers it is 0.15 eV (120% of their mean size), with 0.68 eV the worst. PBEsol's are 39% and 136%, and RPBE's 30% and 98%. Always guessing the median measured value would err by 18% and 0.05 eV (44%), so both miss our marks. It was noticed afterwards that one measured descent probably counts from a trap at the step's brink. Counted so, r²SCAN+rVV10's median error falls to 0.10 eV (85%), which still misses. Real steps have kinks, at which descent can be easier."], "members": [{"member": "a B step (with a triangular microfacet) of Pd(111)", "note": "Its own record lists a doubt, and the adatom is only metastable on the surface.", "PBEsol": 0.712, "r²SCAN+rVV10": 0.654, "RPBE": 0.563}, {"member": "a close-packed step of Pd(100)", "note": "Its own record lists a doubt.", "PBEsol": 0.665, "r²SCAN+rVV10": 0.644, "RPBE": 0.553}, {"member": "an A step (with a square microfacet) of Pd(111)", "note": "Its own record lists a doubt, and the adatom is only metastable on the surface.", "PBEsol": 0.684, "r²SCAN+rVV10": 0.595, "RPBE": 0.551}], "agreement": {"margin": 0.02, "all methods": {"on_each_member's_sign": {"agree": 3, "disagree": 0}, "on_each_pair's_order": {"agree": 0, "disagree": 0, "too_close_to_tell": 3}}, "r²SCAN+rVV10 against PBEsol": {"on_each_member's_sign": {"agree": 3, "disagree": 0}, "on_each_pair's_order": {"agree": 1, "disagree": 0, "too_close_to_tell": 2}, "mean_difference": -0.056, "mean_absolute_difference_as_percent_of_the_mean_size": 8.2, "mean_absolute_difference_in_changes_between_members_as_percent_of_their_mean_size": 144.7}, "RPBE against PBEsol": {"on_each_member's_sign": {"agree": 3, "disagree": 0}, "on_each_pair's_order": {"agree": 0, "disagree": 0, "too_close_to_tell": 3}, "mean_difference": -0.131, "mean_absolute_difference_as_percent_of_the_mean_size": 19.1, "mean_absolute_difference_in_changes_between_members_as_percent_of_their_mean_size": 78.7}}}, {"quantity": "Ehrlich–Schwoebel barrier, by a hop, in eV", "methods_and_checks": ["Plane-wave PAW in the DFT code. Sites and paths were searched on a learned potential that was corrected to each member's first method, and were converged in every semilocal one, while any hybrid's values are single points. The steps lie only four to six rows apart, and wider terraces weren't tried. That, the slab's thinness and its k-mesh can each move a small value by a large part of itself. An Ehrlich–Schwoebel barrier is the descent's saddle less that of the terrace's hop. Against 5 measured barriers along steps, r²SCAN+rVV10's median error is 35% (0.27 eV), and against 10 measured Ehrlich–Schwoebel barriers it is 0.15 eV (120% of their mean size), with 0.68 eV the worst. PBEsol's are 39% and 136%, and RPBE's 30% and 98%. Always guessing the median measured value would err by 18% and 0.05 eV (44%), so both miss our marks. It was noticed afterwards that one measured descent probably counts from a trap at the step's brink. Counted so, r²SCAN+rVV10's median error falls to 0.10 eV (85%), which still misses. Real steps have kinks, at which descent can be easier."], "members": [{"member": "a B step (with a triangular microfacet) of Pd(111)", "note": "Its own record lists a doubt, and the adatom is only metastable on the surface.", "PBEsol": 0.63, "r²SCAN+rVV10": 0.582, "RPBE": 0.409}, {"member": "a close-packed step of Pd(100)", "note": "Its own record lists a doubt.", "PBEsol": 0.285, "r²SCAN+rVV10": 0.328, "RPBE": 0.169}, {"member": "an A step (with a square microfacet) of Pd(111)", "note": "Its own record lists a doubt, and the adatom is only metastable on the surface.", "PBEsol": 0.491, "r²SCAN+rVV10": 0.594, "RPBE": 0.394}], "agreement": {"margin": 0.02, "all methods": {"on_each_member's_sign": {"agree": 3, "disagree": 0}, "on_each_pair's_order": {"agree": 2, "disagree": 0, "too_close_to_tell": 1}}, "r²SCAN+rVV10 against PBEsol": {"on_each_member's_sign": {"agree": 3, "disagree": 0}, "on_each_pair's_order": {"agree": 2, "disagree": 0, "too_close_to_tell": 1}, "mean_difference": 0.0327, "mean_absolute_difference_as_percent_of_the_mean_size": 13.8, "mean_absolute_difference_in_changes_between_members_as_percent_of_their_mean_size": 43.8}, "RPBE against PBEsol": {"on_each_member's_sign": {"agree": 3, "disagree": 0}, "on_each_pair's_order": {"agree": 2, "disagree": 0, "too_close_to_tell": 1}, "mean_difference": -0.145, "mean_absolute_difference_as_percent_of_the_mean_size": 30.9, "mean_absolute_difference_in_changes_between_members_as_percent_of_their_mean_size": 35.9}}}, {"quantity": "Ehrlich–Schwoebel barrier, by exchange, in eV", "methods_and_checks": ["Plane-wave PAW in the DFT code. Sites and paths were searched on a learned potential that was corrected to each member's first method, and were converged in every semilocal one, while any hybrid's values are single points. The steps lie only four to six rows apart, and wider terraces weren't tried. That, the slab's thinness and its k-mesh can each move a small value by a large part of itself. An Ehrlich–Schwoebel barrier is the descent's saddle less that of the terrace's hop. Against 5 measured barriers along steps, r²SCAN+rVV10's median error is 35% (0.27 eV), and against 10 measured Ehrlich–Schwoebel barriers it is 0.15 eV (120% of their mean size), with 0.68 eV the worst. PBEsol's are 39% and 136%, and RPBE's 30% and 98%. Always guessing the median measured value would err by 18% and 0.05 eV (44%), so both miss our marks. It was noticed afterwards that one measured descent probably counts from a trap at the step's brink. Counted so, r²SCAN+rVV10's median error falls to 0.10 eV (85%), which still misses. Real steps have kinks, at which descent can be easier."], "members": [{"member": "a B step (with a triangular microfacet) of Pd(111)", "note": "Its own record lists a doubt, and the adatom is only metastable on the surface.", "PBEsol": 0.004, "r²SCAN+rVV10": 0.003, "RPBE": 0.0}, {"member": "a close-packed step of Pd(100)", "note": "Its own record lists a doubt.", "PBEsol": -0.343, "r²SCAN+rVV10": -0.33, "RPBE": -0.283}, {"member": "an A step (with a square microfacet) of Pd(111)", "note": "Its own record lists a doubt, and the adatom is only metastable on the surface.", "PBEsol": -0.001, "r²SCAN+rVV10": 0.03, "RPBE": 0.027}], "agreement": {"margin": 0.02, "all methods": {"on_each_member's_sign": {"agree": 1, "disagree": 0, "too_close_to_tell": 2}, "on_each_pair's_order": {"agree": 2, "disagree": 0, "too_close_to_tell": 1}}, "r²SCAN+rVV10 against PBEsol": {"on_each_member's_sign": {"agree": 1, "disagree": 0, "too_close_to_tell": 2}, "on_each_pair's_order": {"agree": 2, "disagree": 0, "too_close_to_tell": 1}, "mean_difference": 0.0143, "mean_absolute_difference_as_percent_of_the_mean_size": 12.9, "mean_absolute_difference_in_changes_between_members_as_percent_of_their_mean_size": 9.2}, "RPBE against PBEsol": {"on_each_member's_sign": {"agree": 1, "disagree": 0, "too_close_to_tell": 2}, "on_each_pair's_order": {"agree": 2, "disagree": 0, "too_close_to_tell": 1}, "mean_difference": 0.028, "mean_absolute_difference_as_percent_of_the_mean_size": 26.4, "mean_absolute_difference_in_changes_between_members_as_percent_of_their_mean_size": 18.4}}}, {"quantity": "energy at the step's foot, from the terrace, in eV", "methods_and_checks": ["Plane-wave PAW in the DFT code. Sites and paths were searched on a learned potential that was corrected to each member's first method, and were converged in every semilocal one, while any hybrid's values are single points. The steps lie only four to six rows apart, and wider terraces weren't tried. That, the slab's thinness and its k-mesh can each move a small value by a large part of itself. It is negative where the step's foot binds the adatom more strongly than the terrace does. It wasn't checked against measurements."], "members": [{"member": "a B step (with a triangular microfacet) of Pd(111)", "note": "Its own record lists a doubt, and the adatom is only metastable on the surface.", "PBEsol": -1.06, "r²SCAN+rVV10": -1.023, "RPBE": -0.795}, {"member": "a close-packed step of Pd(100)", "note": "Its own record lists a doubt.", "PBEsol": -0.413, "r²SCAN+rVV10": -0.411, "RPBE": -0.278}, {"member": "an A step (with a square microfacet) of Pd(111)", "note": "Its own record lists a doubt, and the adatom is only metastable on the surface.", "PBEsol": -1.133, "r²SCAN+rVV10": -1.088, "RPBE": -0.857}], "agreement": {"margin": 0.02, "all methods": {"on_each_member's_sign": {"agree": 3, "disagree": 0}, "on_each_pair's_order": {"agree": 3, "disagree": 0}}, "r²SCAN+rVV10 against PBEsol": {"on_each_member's_sign": {"agree": 3, "disagree": 0}, "on_each_pair's_order": {"agree": 3, "disagree": 0}, "mean_difference": 0.028, "mean_absolute_difference_as_percent_of_the_mean_size": 3.2, "mean_absolute_difference_in_changes_between_members_as_percent_of_their_mean_size": 6.0}, "RPBE against PBEsol": {"on_each_member's_sign": {"agree": 3, "disagree": 0}, "on_each_pair's_order": {"agree": 3, "disagree": 0}, "mean_difference": 0.225, "mean_absolute_difference_as_percent_of_the_mean_size": 25.9, "mean_absolute_difference_in_changes_between_members_as_percent_of_their_mean_size": 19.6}}}, {"quantity": "adsorption energy at the step's foot, in eV", "methods_and_checks": ["Plane-wave PAW in the DFT code. Sites and paths were searched on a learned potential that was corrected to each member's first method, and were converged in every semilocal one, while any hybrid's values are single points. The steps lie only four to six rows apart, and wider terraces weren't tried. That, the slab's thinness and its k-mesh can each move a small value by a large part of itself. An adsorption energy is from the clean slab and the free atom, and is negative where the atom binds. Against 26 measured adsorption energies of metal atoms, nearly all on metals, r²SCAN+rVV10's median error is 26% (0.53 eV; always guessing the measured median gives 15%), and it binds too strongly in 21. That misses our mark of 10%."], "members": [{"member": "a B step (with a triangular microfacet) of Pd(111)", "note": "Its own record lists a doubt, and the adatom is only metastable on the surface.", "PBEsol": -5.645, "r²SCAN+rVV10": -5.344, "RPBE": -4.178}, {"member": "a close-packed step of Pd(100)", "note": "Its own record lists a doubt.", "PBEsol": -5.732, "r²SCAN+rVV10": -5.441, "RPBE": -4.256}, {"member": "an A step (with a square microfacet) of Pd(111)", "note": "Its own record lists a doubt, and the adatom is only metastable on the surface.", "PBEsol": -5.715, "r²SCAN+rVV10": -5.435, "RPBE": -4.253}], "agreement": {"margin": 0.02, "all methods": {"on_each_member's_sign": {"agree": 3, "disagree": 0}, "on_each_pair's_order": {"agree": 2, "disagree": 0, "too_close_to_tell": 1}}, "r²SCAN+rVV10 against PBEsol": {"on_each_member's_sign": {"agree": 3, "disagree": 0}, "on_each_pair's_order": {"agree": 2, "disagree": 0, "too_close_to_tell": 1}, "mean_difference": 0.291, "mean_absolute_difference_as_percent_of_the_mean_size": 5.1, "mean_absolute_difference_in_changes_between_members_as_percent_of_their_mean_size": 24.1}, "RPBE against PBEsol": {"on_each_member's_sign": {"agree": 3, "disagree": 0}, "on_each_pair's_order": {"agree": 2, "disagree": 0, "too_close_to_tell": 1}, "mean_difference": 1.47, "mean_absolute_difference_as_percent_of_the_mean_size": 25.8, "mean_absolute_difference_in_changes_between_members_as_percent_of_their_mean_size": 16.1}}}]}